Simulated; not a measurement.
{"formula": "C12H16CuN4O4", "space_group": "P2_1/c", "property": "refractive index and optical absorption", "method": {"name": "r²SCAN+rVV10 by independent particles, moved to HSE06's gap, without excitons, local fields, phonons or spin–orbit coupling", "program": "dft", "known_error": "We have no test on magnets, and in our tests on 54 other crystals with direct gaps over 1.2 eV, it missed the refractive index measured below the gap by 3% on average."}, "notes": ["The onsets share the error of HSE06's gap. In our tests on nine magnetic oxides of copper, HSE06's gap was always wider than the measured one, by 1.4 eV on average.", "The remaining notes are on the crystal's structure and ground state.", "r²SCAN binds monovalent Cu in oxides too weakly against divalent Cu and the metal, by about 0.1 eV for each Cu atom in our test against measurement. So it makes Cu₂O unstable against CuO and Cu, though the real one is stable.", "Without a U, the gap in r²SCAN+rVV10 of a compound with moments on an open d shell can be several times too narrow.", "r²SCAN+rVV10 can choose the wrong magnetic order, or give one to a crystal that really has none."], "caution": "Some of these results are doubtful; see the notes after them.", "structure": {"cell": {"a": 5.589, "b": 8.545, "c": 14.702, "beta": 104.73}, "sites": [["N", "4e", 0.1214, 0.0274, 0.1382], ["N", "4e", 0.3163, 0.5167, 0.7856], ["H", "4e", 0.0385, 0.7465, 0.3398], ["H", "4e", 0.1563, 0.0846, 0.5448], ["H", "4e", 0.2128, 0.1924, 0.3474], ["H", "4e", 0.1859, 0.0059, 0.6588], ["H", "4e", 0.2899, 0.6031, 0.0734], ["H", "4e", 0.3368, 0.6805, 0.6779], ["H", "4e", 0.3808, 0.5956, 0.9238], ["H", "4e", 0.4973, 0.7147, 0.8475], ["Cu", "2a", 0, 0, 0], ["C", "4e", 0.0765, 0.1501, 0.1919], ["C", "4e", 0.1984, 0.1249, 0.284], ["C", "4e", 0.2666, 0.5711, 0.6969], ["C", "4e", 0.2737, 0.0143, 0.6006], ["C", "4e", 0.4764, 0.5936, 0.8676], ["C", "4e", 0.4914, 0.5902, 0.5078], ["O", "4e", 0.2778, 0.6456, 0.5035], ["O", "4e", 0.3159, 0.1689, 0.9772]], "relaxed_in": "r²SCAN+rVV10", "starting_structure": "a measured one from the Crystallography Open Database"}, "values": {"refractive_index_at_long_wavelengths": 1.61, "electronic_permittivity": 2.59, "refractive_index_at_589_nm": 1.63, "refractive_index_at_589_nm_by_polarisation": {"at 29° from c": 1.6, "along b": 1.61, "at 44° from a": 1.67}, "birefringence_at_long_wavelengths": 0.07, "birefringence_at_589_nm": 0.074, "abbe_number": 45, "onset_of_direct_absorption_at_1_per_μm_eV": 3.99, "onset_above_band_gap_eV": 0.0, "onset_of_direct_absorption_at_10_per_μm_eV": 5.92, "direct_absorption_at_589_nm_per_μm": 0, "efficiency_of_an_ideal_solar_cell_0.5_μm_thick_by_direct_absorption_percent": 0.0}, "ground_state": {"method": "r²SCAN+rVV10", "program": "dft", "energy_above_hull_meV_per_atom": 186, "magnetic_order": "ferromagnetic", "kind_of_order_is_decided_in_this_method": false}, "notes_on_the_results": {"notes": ["Every transition is moved up by 2.55 eV, which makes the least direct gap 3.99 eV, as in HSE06. That is also its band gap.", "The transition across r²SCAN+rVV10's least direct gap, at Γ, is forbidden or nearly so: its Kane energy 2|p|²/m is under 0.01 eV. No transition at that point up to 3.0 eV higher has a mean Kane energy of 1 eV.", "Some polarisation reaches 1 per μm at 3.99 eV, but from 4.69 to 5.15 eV none does, and only at 5.91 eV do they all. The first polarisation lies along a and the last perpendicular to the ab plane, 90° apart. In between, the strongest absorption falls back to 0.00 per μm, at 4.85 eV.", "Up to 11 eV, the mean ε₂, smoothed by 0.1 eV, has 7 peaks, of which the lowest in energy and the most prominent are 0.39 at 4.1 eV, 3.6 at 8.0 eV, 3.2 at 8.7 eV and 1.5 at 10.7 eV.", "The shift exceeds the gap that it corrects, so the strength of the absorption near the edge is uncertain. Where that absorption is strong, the index is uncertain too, even at long wavelengths. In a magnet one shift for all transitions is crude, and those within an ion's own shell, which colour many such crystals, are missing. Local fields would lower the index and the absorption most for light polarised perpendicular to its chains.", "A weaker band lies below the main absorption, and the onset at 1 per μm may be either's.", "The remaining notes are on the crystal's structure and ground state.", "Its volume ends 5% smaller than in the measured structure from which it began. The calculation leaves out thermal and zero-point expansion.", "The magnetic order is undecided, since the lowest states are too close to rank with confidence."]}, "run_times": {"this_property": ["HSE06 single point with band energies (74 atoms, 18 k-points, bands at 7 k-points, spin-polarised): 83 s on 32 vCPUs (AMD EPYC).", "r²SCAN+rVV10 single point with independent-particle optics (74 atoms, 80 k-points, 40-point k-mesh for the optics, 298 bands, k·p interpolation between the k-points, spin-polarised): 2.1 min on 16 vCPUs (AMD EPYC).", "r²SCAN+rVV10 single point with independent-particle optics (74 atoms, 80 k-points, 1 k-point for the optics, 87 empty bands, spin-polarised): 2.4 min on 16 vCPUs (AMD EPYC).", "Together these used 1.9 vCPU-hours."]}}